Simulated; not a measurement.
{"formula": "KInBrCl", "space_group": "P4mm", "property": "band gap", "method": {"name": "HSE06, without phonons or spin–orbit coupling, but for the values that name the coupling", "program": "dft", "known_error": "In our tests on 31 oxides and halides of Zn, Cd, Ga, In, Ge, Sn or Sb, HSE06's gap was nearly always narrower than the measured one, by 0.55 eV on average."}, "structure": {"cell": {"a": 4.517, "c": 6.487}, "sites": [["K", "1a", 0, 0, 0], ["In", "1b", 0.5, 0.5, 0.5147], ["Br", "1a", 0, 0, 0.4912], ["Cl", "1b", 0.5, 0.5, 0.0761]], "relaxed_in": "r²SCAN+rVV10", "starting_structure": "a calculated one from the Alexandria database"}, "values": {"band_gap_eV": 2.05, "gap_type": "direct", "valence_top_at": "R", "conduction_bottom_at": "R", "least_direct_gap_eV": 2.05, "band_gap_with_spin_orbit_eV": 2.02}, "ground_state": {"method": "r²SCAN+rVV10", "program": "dft", "energy_above_hull_meV_per_atom": 56, "band_gap_eV": 1.7, "magnetic_order": "none"}, "notes_on_the_results": {"notes": ["The gap with spin–orbit coupling is HSE06's, less the 0.03 eV that the coupling takes from the gap in r²SCAN on this structure."]}, "run_times": {"this_property": ["HSE06 single point with band energies (4 atoms, 64 k-points, bands at 1 k-point): 4 s on 16 vCPUs (AMD EPYC).", "r²SCAN single point, 2 runs (4 atoms): 7 s (64 k-points) and 8 s (256 k-points) on 4 vCPUs (Intel Xeon).", "r²SCAN single point with band energies, 2 runs (4 atoms, 64 k-points): 6 s (bands at 12 k-points) and 13 s (bands at 66 k-points) on 4 vCPUs (Intel Xeon).", "r²SCAN+SOC single point with band energies (4 atoms, 64 k-points, with a search for the band edges over many further k-points): 21 s on 16 vCPUs (Intel Xeon).", "Together these used 8.9 vCPU-minutes.", "Of these, the runs added for a study of the band edges with spin–orbit coupling (methods run: r²SCAN, r²SCAN+SOC) used 7.9 vCPU-minutes.", "A calculation may also rest on runs that weren't added for it."]}}